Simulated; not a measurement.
{"formula": "Cu10Hg3Zn2Sn5S20", "space_group": "C2", "property": "surface energy and band edges", "of": {"face": "(0 0 1)", "terminations": ["half a plane of Hg, with S at 0.60 Å, Cu at 1.27 Å, S at 1.99 Å, Sn at 2.52 Å and S at 3.08 Å beneath it as cut", "half a plane of Hg, with S at 0.59 Å, Cu at 1.26 Å, S at 2.03 Å, Sn at 2.50 Å, S at 3.00 Å, Cu at 3.79 Å, S at 4.42 Å, Hg at 5.03 Å, S at 5.63 Å, Cu at 6.27 Å, S at 7.05 Å, Sn at 7.55 Å and S at 8.02 Å beneath it as cut"]}, "method": {"name": "r²SCAN on a slab, with HSE06 for the band edges that are marked so", "program": "dft", "known_error": "In our tests on ten faces, ionisation energies were on average 0.4 eV off in HSE06 and 0.8 in r²SCAN, and up to 1.1 and 1.7 too low (MgO), and seven faces' affinities 0.3 and 0.4 eV off on average, and up to 0.9 and 1.2; the surface energy is untested."}, "notes": ["The cut leaves half of one plane on each side, and a face that ends in a whole plane can have very different values.", "The slab's two sides differ, so its energy and stress are their means, and any pair of numbers is in the order of the terminations.", "The slab is bare and stoichiometric. A learned potential (PET-OMat) chose its cut and starting positions, from which r²SCAN relaxed it, with its middle held. A reconstruction may have been missed.", "The values leave out spin–orbit coupling.", "The remaining notes are on the crystal's structure and ground state.", "r²SCAN puts Cu's and Ag's filled d levels too high, so such a compound's gap is typically 0.6 to 1.1 eV too narrow, and can close."], "caution": "Some of these results are doubtful; see the notes after them.", "structure": {"cell": {"a": 12.218, "b": 5.508, "c": 24.617, "beta": 90.49}, "sites": [["Cu", "4c", -0.0058, 0, 0.2557], ["Cu", "4c", 0.105, 0.5008, 0.6449], ["Cu", "4c", 0.0957, 0.5053, 0.1529], ["Cu", "4c", 0.1979, 0.0042, 0.0504], ["Cu", "4c", 0.202, -0.0039, 0.5485], ["Hg", "2a", 0, 0.5002, 0], ["Hg", "4c", 0.2081, 0.5016, 0.7958], ["Zn", "4c", 0.0949, -0.0017, 0.4031], ["Sn", "2b", 0, 0.4981, 0.5], ["Sn", "4c", 0.1031, 0.0024, 0.8974], ["Sn", "4c", 0.1915, 0.5002, 0.3067], ["S", "4c", 0.0408, 0.7631, 0.8196], ["S", "4c", 0.0352, 0.7576, 0.3295], ["S", "4c", 0.0581, 0.2393, 0.5754], ["S", "4c", 0.0584, 0.2447, 0.0822], ["S", "4c", 0.1274, 0.2681, 0.2284], ["S", "4c", 0.1469, 0.2398, 0.7151], ["S", "4c", 0.1564, 0.7521, 0.4755], ["S", "4c", 0.1652, 0.7648, 0.9755], ["S", "4c", 0.2351, 0.7461, 0.1217], ["S", "4c", 0.2512, 0.7362, 0.6183]], "relaxed_in": "r²SCAN", "starting_structure": "a calculated one from the Materials Project", "slab": {"atoms": 160, "thickness_A": 49.2, "surface_cell": {"a": 6.7, "b": 10.28, "gamma": 102.2}}}, "values": {"mean_surface_energy_J_per_m2": 0.44, "ionisation_energy_eV": [4.98, 4.98], "electron_affinity_eV": [4.85, 4.86], "ionisation_energy_hse06_eV": [5.5, 5.5], "electron_affinity_hse06_eV": [4.64, 4.63], "mean_tensile_surface_stress_averaged_over_directions_N_per_m": 0.0, "outer_atoms_move_out_from_slab_middle_A": [{"Hg": -0.9}, {"Hg": -0.96}]}, "ground_state": {"method": "r²SCAN", "program": "dft", "energy_above_hull_meV_per_atom": 8, "magnetic_order": "none"}, "notes_on_the_results": {"notes": ["Those differ slightly, which adds to the error of any difference between the runs, and can by itself fail a check.", "Relaxing moves Hg atoms by up to 1.1 Å, so the values are of a face that has rearranged, and may no longer end as it was cut.", "The cut breaks 5.9 Cu–S (2.30 Å) and 5.9 Hg–S (2.56 to 2.57 Å) bonds per nm², for the two new faces together.", "Another cut of this face gives 0.54 J/m², as the mean of its two sides.", "Another cut of this face gives 0.44 J/m², as the mean of its two sides.", "Another cut of this face gives 0.48 J/m².", "The remaining notes are on the crystal's structure and ground state.", "The ground state's band edges weren't searched for again with spin–orbit coupling, so its gap with that may be too wide."]}, "run_times": {"this_property": ["The learned potential PET-OMat, first guess at the structure, which DFT may not use (40 atoms): 13 s on 4 vCPUs (AMD EPYC).", "The learned potential PET-OMat, screening and relaxations of candidate slabs, 8 runs: from 8 s (at most 128 atoms) to 8.0 min (at most 128 atoms, 13 faces) on 16 vCPUs, summing to 23 min.", "r²SCAN single point, 38 runs: from 36 s (40 atoms, 55 k-points) to 17 min (120 atoms, 30 k-points, cell with vacuum) on 16 vCPUs, summing to 3.6 h.", "r²SCAN single point, 12 runs (cell with vacuum): from 11 min (240 atoms, 6 k-points) to 26 min (240 atoms, 18 k-points) on 32 vCPUs (Intel Xeon), summing to 3.5 h.", "r²SCAN single point, 3 runs (40 atoms): from 11 s (306 k-points) to 12 s (378 k-points) on one H100 GPU, summing to 35 s.", "r²SCAN single point, 3 runs: from 2.3 min (80 atoms, 36 k-points) to 11 min (120 atoms, 18 k-points, cell with vacuum) on 16 vCPUs (AMD EPYC), summing to 20 min.", "r²SCAN single point (80 atoms, 18 k-points, cell with vacuum): 7.6 min on 4 vCPUs (AMD EPYC).", "r²SCAN relaxation in a fixed cell, 3 runs (cell with vacuum, 5 steps): from 2.2 min (80 atoms, 8 k-points) to 17 min (120 atoms, 12 k-points) on 16 vCPUs, summing to 23 min.", "r²SCAN relaxation in a fixed cell, 2 runs (200 atoms, 12 k-points, cell with vacuum): 13 min (6 steps) and 17 min (7 steps) on 32 vCPUs (Intel Xeon).", "r²SCAN relaxation in a fixed cell, 16 runs (cell with vacuum): from 60 s (40 atoms, 16 k-points, 5 steps) to 17 min (120 atoms, 14 k-points, 6 steps) on 16 vCPUs, summing to 1.9 h.", "HSE06 single point with band energies (40 atoms, 15 k-points, bands at 1 k-point): 2.1 min on 32 vCPUs (Intel Xeon).", "HSE06 single point (40 atoms, 15 k-points): 3.8 min on 32 vCPUs (AMD EPYC).", "HSE06 single point with band energies (40 atoms, 15 k-points, bands at 5 k-points): 1.8 min on 32 vCPUs (AMD EPYC).", "r²SCAN single point with band energies, 5 runs: from 31 s (40 atoms, 25 k-points, bands at 1 k-point) to 21 min (160 atoms, 18 k-points, bands at 18 k-points, cell with vacuum) on 16 vCPUs (Intel Xeon), summing to 52 min.", "HSE06 single point, 6 runs (cell with vacuum): from 3.3 min (40 atoms, 12 k-points) to 14 min (80 atoms, 4 k-points) on 16 vCPUs, summing to 54 min.", "Together these used 268 vCPU-hours and 35 s of an H100.", "These runs were for 12 cuts of its faces together."]}}